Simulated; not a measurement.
{"formula": "MgZn2(AsO4)2", "space_group": "P2_1/c", "property": "point defect", "of": {"defect": "As vacancy"}, "method": {"name": "r²SCAN supercell at one k-point, searched from several starting structures in PBEsol, corrected for its size, and set against HSE06's band edges", "program": "VASP 6.6.1, with our DFT code for the band edges and the permittivity, and pydefect 0.10.1 for the correction"}, "notes": ["Charges from +3 to −5 were calculated, in a supercell of 78 atoms whose images lie 9.9 Å apart. There, at one mean-value k-point, away from Γ, VASP relaxed 72 defect structures with PBEsol, and then, with r²SCAN, the best at each charge that the defect held. A relaxation stops, often at its first step in the second functional, once it is predicted to gain under 4 meV more in the first or 8 meV in the second, and that gain is counted. One that runs out of steps may have up to 50 meV left. The size correction (after Kumagai and Oba) uses a static permittivity of 6.4 to 8.3 by axis.", "O₂ is taken as no richer than at 1000 K and 1 bar, and all else is at 0 K.", "The remaining notes are on the crystal's structure and ground state.", "The gap in r²SCAN is typically 20 to 30% too narrow, by our tests."], "caution": "Some of these results are doubtful; see the notes after them.", "structure": {"cell": {"a": 5.296, "b": 8.401, "c": 8.871, "beta": 119.76}, "sites": [["Mg", "2a", 0, 0, 0], ["Zn", "4e", 0.0175, 0.1388, 0.6127], ["As", "4e", 0.3536, 0.6939, 0.3062], ["O", "4e", 0.1762, 0.6278, 0.7436], ["O", "4e", 0.2132, 0.5668, 0.1357], ["O", "4e", 0.2753, 0.6365, 0.4595], ["O", "4e", 0.2847, 0.1982, 0.1155]], "relaxed_in": "r²SCAN", "starting_structure": "a calculated one from the Materials Project"}, "values": {"host_band_gap_eV": 4.89, "stable_charges": [3, 2, 1, 0, -1, -2, -3, -5], "transition_levels": [{"charges": "+3/+2", "above_valence_band_eV": 0.04, "below_conduction_band_eV": 4.84}, {"charges": "+2/+1", "above_valence_band_eV": 1.96, "below_conduction_band_eV": 2.93}, {"charges": "+1/0", "above_valence_band_eV": 1.98, "below_conduction_band_eV": 2.91}, {"charges": "0/-1", "above_valence_band_eV": 2.6, "below_conduction_band_eV": 2.29}, {"charges": "-1/-2", "above_valence_band_eV": 2.79, "below_conduction_band_eV": 2.1}, {"charges": "-2/-3", "above_valence_band_eV": 3.88, "below_conduction_band_eV": 1.01}, {"charges": "-3/-5", "above_valence_band_eV": 4.39, "below_conduction_band_eV": 0.5}], "formation_energy_with_fermi_level_at_valence_band_top_eV": {"+3": 2.54, "+2": 2.58, "+1": 4.54, "0": 6.52, "-1": 9.11, "-2": 11.9, "-3": 15.78, "-4": 20.28, "-5": 24.56}, "formation_energy_with_fermi_level_in_mid_gap_eV": 6.52, "growth_for_these_energies": {"favours_the_defect": "most", "chemical_potentials_from_elements_at_0_K_eV": {"As": -2.35}, "in_equilibrium_with": ["O₂ gas at 1000 K and 1 bar", "solid Mg₃(AsO₄)₂ from the Materials Project", "solid ZnO from the Materials Project"]}, "opposite_growth": {"chemical_potentials_from_elements_at_0_K_eV": {"As": -0.69}, "in_equilibrium_with": ["solid Mg₃(AsO₄)₂ from the Materials Project", "solid Zn₃As₂O₆ from the Materials Project", "solid ZnAs₂O₄ from the Materials Project"], "adds_to_formation_energy_eV": 1.66}, "unpaired_electrons": {"+3": 0, "+2": 1, "+1": 0, "0": 1, "-1": 0, "-2": 1, "-3": 0, "-5": 0}, "capture_of_a_carrier": {"charge_before": -1, "captures": "hole", "zero_phonon_line_eV": 2.6, "relaxation_energy_eV": 1.09, "mean_phonon_energy_meV": 49, "huang_rhys_factor": 22.3, "classical_barrier_to_nonradiative_capture_eV": 0.52, "emission_peak_if_radiative_eV": 1.5, "emission_width_at_300_K_eV": 0.63}}, "ground_state": {"method": "r²SCAN", "program": "our DFT code", "energy_above_hull_meV_per_atom": 0, "magnetic_order": "none"}, "notes_on_the_results": {"notes": ["Aligned by the mean electrostatic potential, HSE06's valence-band top lies 0.90 eV below r²SCAN's, and its conduction-band bottom 0.44 eV above r²SCAN's, whose gap is 3.55 eV with the supercell's settings. Unless it is said below, a deep level stays put while those edges move, so its depth changes by that edge's shift.", "The level (−3/−5) takes more than one electron at once (negative U), and there the charge −4 lies 0.10 eV higher.", "At a charge of −5, one Zn atom nearby moves 3.3 Å, into the empty site, and then has 4 O at 1.88 to 2.09 Å, while one other Zn atom moves 2.5 Å towards the site. At a charge of −3, one Zn atom nearby moves 2.9 Å, into the empty site, and then has 4 O at 1.85 to 2.17 Å, and two O have formed a bond of 1.47 Å. At a charge of −2, with one unpaired electron and 91% of the atoms' spin on two O, one Zn atom nearby moves 2.9 Å, into the empty site, and then has 4 O at 1.83 to 2.09 Å, and two O have formed a bond of 1.35 Å. At a charge of −1, one Zn atom nearby moves 2.2 Å towards the site, and then has 4 O at 1.86 to 2.15 Å, while one other Zn atom moves 1.4 Å away from the site, and 3 atoms have between them formed 2 O–O bonds of 1.44 to 1.47 Å. At a charge of 0, with one unpaired electron and 68% of the atoms' spin on two O, one Zn atom nearby moves 2.2 Å towards the site, and then has 4 O at 1.86 to 2.12 Å, while one other Zn atom moves 1.4 Å away from the site, and 3 atoms have between them formed 2 O–O bonds of 1.35 to 1.42 Å.", "At a charge of −1 the defect can capture a hole from the valence-band top, which frees 2.60 eV. The atoms then move, by 4.5 amu^½ Å in mass-weighted distance, and give 1.09 eV to phonons, so the emission peaks at 1.50 eV. Of that relaxation, 0.37 eV is the correction for the cell's size, mostly for the ions' polarisation beyond it. The motion and its forces are only those within the cell. By the forces that set off that motion, the phonons' mean energy is 49 meV, and so the Huang–Rhys factor is 22. That makes the band 0.55 eV wide at half its height in the cold, and 0.63 eV at 300 K. The two states' parabolas cross 0.52 eV up, which is the classical barrier to capture without light. Any error in HSE06's gap passes into these energies. Stiff modes rule the phonons' mean energy, so the Huang–Rhys factor is a lower bound. The hole is taken from its band's edge, though by this method it first traps itself in this crystal, by 0.83 eV, which would lower the zero-phonon line by as much. In our tests in GaN, this method's emission peaks were 0.15 to 0.9 eV too low.", "At a charge of −3 or above, the vacancy's holes can bond the anions around it in many ways. So further starting structures brought those anions together, or moved one towards the empty site. The most promising new structures, if any, were also relaxed in r²SCAN, and count where it finds them clearly lower. A still lower one isn't ruled out. That near the valence-band top, and at so high a charge, (+3/+2) may not lie in the gap at all, given the error of the correction for the cell's size. At a charge of −5 the correction for the cell's size is 5.8 eV. It takes the charge as a point, and hasn't been tested here at so high a charge, so what rests on that state is less sure than usual.", "The size correction reaches 5.8 eV, so the energy at a charge of −3, −4 and −5 is less sure. The level (+3/+2) lies inside r²SCAN's own valence band, and would leave the gap if it moved with that edge to HSE06's. By this method, the last hole at a charge of +3 is bound hardly more deeply, if at all, than one that traps itself in the perfect crystal, which gains 0.83 eV with its self-interaction avoided. So it may belong or pass to the host, and that charge may not be stable. The charges +1 and −1 are stable by 0.10 eV at most, which is within this method's error, so they may not all be stable. Its structure at a charge of +3, +2 and +1 isn't described here, and may differ by bonds that are broken or made. At a charge of −5, −3 and −2 it has in effect become Zn on As's site beside a vacancy of Zn. No barrier to that change was calculated, so a plain vacancy may persist, with other levels. Only the nearest neighbours are listed, so longer bonds may be left out. HSE06 often makes so wide a gap too narrow, by a few tenths of an eV or, in the widest, by over 2 eV, so levels may lie further from one edge or both than is given, and one just inside the true gap may be missed. The edges' error also passes into the formation energies of charged states, and of those with a shallow or localised carrier."], "on_the_method": {"known_error": "This sort of defect wasn't checked systematically, but donors' levels deeper than 0.1 eV were 0.4 eV from measured ones on average, and anion vacancies' 0.6 eV; formation energies were 0.5 eV off for Schottky and Frenkel pairs, nearly all in halides, and a like calculation of neutral oxygen vacancies was 0.8 eV off."}}, "run_times": {"this_property": ["Our DFT code, r²SCAN single point (26 atoms, 36 k-points): 28 s on 4 vCPUs (Intel Xeon).", "Our DFT code, HSE06 single point with band energies (26 atoms, 20 k-points, bands at 4 k-points): 2.4 min on 16 vCPUs (Intel Xeon).", "Our DFT code, r²SCAN single point with band energies (26 atoms, 60 k-points, bands at 4 k-points): 6 s on 16 vCPUs (AMD EPYC).", "Our DFT code, r²SCAN DFPT Γ-point phonons, permittivity and Born charges with their ground state (26 atoms, 36 k-points, further k-points of its own for the field's response): 1.9 min on 16 vCPUs (Intel Xeon).", "pydefect, finite-size charge corrections, 84 runs: 2 to 6 s each on 4 vCPUs, summing to 3.6 min.", "Its runs, timed or not, include those on the perfect crystal, and any on an element, but not those behind its hull of competing phases."]}}